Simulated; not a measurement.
{"formula": "GaAl3N4", "space_group": "Pmn2_1", "property": "core-level binding energy in X-ray photoemission", "of": {"line": "Al 2p3/2"}, "method": {"name": "HSE06 without the valence electrons' spin–orbit coupling, with a core electron taken out of one atom in a supercell of 64 atoms, and the valence electrons relaxed (ΔSCF)", "program": "dft", "known_error": "In our tests without moments, this calculation in HSE06 missed 25 measured lines of B to Ti by 0.45 eV on average, mostly on the low side."}, "notes": ["The hole leaves the supercell charged. The DFT code adds 0.53 eV for its periodic images, with the electrons' permittivity of 4.4 to 4.6 that it gives in r²SCAN.", "Counted from the valence band's top, an energy tells as much of that top as of the atom's charge, and a spectrum that is counted from the Fermi level would lie higher.", "The sites of Al are numbered as the structure lists them, and a value without a site is the mean over its atoms.", "The energies are the calculation's own, with no measured line to set their scale. In the supercell, the DFT code's search for a lower state of the electrons was off. Satellites, vibrations and surfaces are left out.", "The remaining notes are on the crystal's structure and ground state.", "The gap in r²SCAN is typically 20 to 30% too narrow, by our tests."], "structure": {"cell": {"a": 6.248, "b": 5.41, "c": 5.039}, "sites": [["Ga", "2a", 0, 0.1661, 0], ["Al", "2a", 0, 0.8314, 0.4996], ["Al", "4b", 0.2499, 0.3339, 0.4995], ["N", "2a", 0, 0.1651, 0.3899], ["N", "2a", 0, 0.8248, 0.876], ["N", "4b", 0.2444, 0.6631, 0.3758]], "relaxed_in": "r²SCAN", "starting_structure": "a calculated one from the Alexandria database"}, "values": {"binding_energy_from_the_valence_band_top_eV": 70.84, "binding_energy_from_the_valence_band_top_by_site_eV": {"Al1": 70.81, "Al2": 70.85}, "counted_from": "the valence band's top"}, "ground_state": {"method": "r²SCAN", "program": "dft", "energy_above_hull_meV_per_atom": 2, "magnetic_order": "none"}, "notes_on_the_results": {"notes": ["The same calculation in plain r²SCAN gives a mean of 72.97 eV. Part of that difference is the core's own, and alike in all of the element's crystals."]}, "run_times": {"this_property": ["HSE06 single point (16 atoms, 32 k-points): 16 s on 16 vCPUs (AMD EPYC).", "r²SCAN DFPT permittivity and Born charges with their ground state (16 atoms, 54 k-points, further k-points of its own for the field's response): 11 s on 16 vCPUs (AMD EPYC).", "pydefect, image-charge correction: 2 s on 4 vCPUs (AMD EPYC).", "HSE06 ΔSCF core-level binding energy from a ground state and a spin-polarised core-hole run, 2 runs (64 atoms, 8 k-points): 10 to 23 min each on 16 vCPUs (AMD EPYC).", "r²SCAN single point (16 atoms, 32 k-points): 8 s on 4 vCPUs (AMD EPYC).", "r²SCAN ΔSCF core-level binding energy from a ground state and a spin-polarised core-hole run, 2 runs (64 atoms, 8 k-points): 41 to 52 s each on 16 vCPUs (AMD EPYC).", "Together these used 9.4 vCPU-hours."]}}